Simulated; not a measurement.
{"formula": "Mo2Se3S", "space_group": "P3m1", "property": "point defect", "of": {"defect": "Se on Mo's site", "site": ["Mo", "1b", "1/3", "2/3", 0.4902]}, "method": {"name": "HSE06 supercell at one k-point, with the atoms held where r²SCAN+rVV10 left them after a search in PBEsol, and corrected for its size", "program": "VASP 6.6.1, with our DFT code for the band gap and the permittivities, and pydefect 0.10.1 for the correction", "known_error": "This sort of defect wasn't checked systematically, but donors' levels deeper than 0.1 eV were 0.3 eV from measured ones on average, and anion vacancies' 0.5 eV."}, "notes": ["Charges from +2 to −2 were calculated, in a supercell of 54 atoms whose images lie 9.8 Å apart. There, at one mean-value k-point, away from Γ, VASP relaxed 19 defect structures with PBEsol, and then, with r²SCAN+rVV10, the best at each charge that the defect held. A relaxation stops, often at its first step in the second functional, once it is predicted to gain under 4 meV more in the first or 8 meV in the second, and that gain is counted. One that runs out of steps may have up to 50 meV left. The size correction (after Kumagai and Oba) uses a static permittivity of 6.6 to 16.1 by axis. Of two sites it is on the one that is lowest at a charge of +2, by 0.30 eV in PBEsol. Its other charges were started only there, and on another site its levels may differ.", "Only the nearest neighbours are listed, so longer bonds may be left out."], "caution": "Some of these results are doubtful; see the notes after them.", "values": {"host_band_gap_eV": 1.22, "stable_charges": [0, -1], "further_charges_may_be_stable": true, "transition_levels": [{"charges": "0/-1", "above_valence_band_eV": 0.79, "below_conduction_band_eV": 0.43}]}, "structure": {"cell": {"a": 3.271, "c": 12.923}, "sites": [["Mo", "1a", 0, 0, 0], ["Mo", "1b", "1/3", "2/3", 0.4902], ["Se", "1a", 0, 0, 0.361], ["Se", "1a", 0, 0, 0.6193], ["Se", "1b", "1/3", "2/3", 0.8699], ["S", "1b", "1/3", "2/3", 0.117]], "relaxed_in": "r²SCAN+rVV10", "starting_structure": "a calculated one from the Open Quantum Materials Database"}, "ground_state": {"method": "r²SCAN+rVV10", "program": "our DFT code", "energy_above_hull_meV_per_atom": 7, "magnetic_order": "none"}, "notes_on_the_results": {"notes": ["VASP then ran HSE06 on five of the defect's structures and on the perfect cell, with the atoms held. Those are the states that were stable in r²SCAN or might become so, and the hybrid hasn't tested any other charge. The valence-band top is the perfect cell's highest level, moved by r²SCAN's step from its k-point to the true top, and the gap of 1.2 eV is HSE06's by our DFT code.", "A charge of +1 isn't counted, since its last carriers may belong to the host, and stay near the defect only in so small a cell. But it may be a real state of the defect.", "As the Fermi level rises through the gap, the defect's charge seems to go from +1 to 0, then −1. (+1/0) isn't settled, and came out 0.16 eV above the valence-band top and 1.06 eV below the conduction-band bottom. (0/−1) lies 0.79 eV above the valence-band top and 0.43 eV below the conduction-band bottom.", "Counting from the valence-band top, the study from r²SCAN+rVV10's energies, in the same gap, has (0/−1) at 0.76 eV.", "At a charge of +1, with one unpaired electron and 78% of the atoms' spin on three Mo and two Se, it has 4 Se at 2.51 Å and 2 Mo at 2.71 Å, where Mo had 6 Se at 2.52 Å, and lies 0.7 Å off the site. At a charge of 0, it has 5 Se at 2.51 to 3.05 Å and 2 Mo at 2.73 Å, where Mo had 6 Se at 2.52 Å, and lies 0.7 Å off the site. At a charge of −1, with one unpaired electron and 62% of the atoms' spin on two Mo, it has 4 Se at 2.50 to 2.53 Å and 2 Mo at 2.74 Å, where Mo had 6 Se at 2.52 Å, and lies 0.7 Å off the site.", "The remaining notes are on the crystal's structure and ground state.", "At its size, the gap in r²SCAN+rVV10 is typically 20 to 40% too narrow, by our tests, and can be under half the real one."]}, "run_times": {"this_property": ["Our DFT code, r²SCAN single point, 2 runs (6 atoms): 4 s (98 k-points) and 7 s (432 k-points) on 4 vCPUs (AMD EPYC).", "Our DFT code, r²SCAN single point with band energies, 3 runs (6 atoms, 225 k-points): from 5 s (bands at 12 k-points) to 13 s (bands at 123 k-points) on 4 vCPUs (AMD EPYC), summing to 27 s.", "Our DFT code, HSE06 single point with band energies (6 atoms, 144 k-points, bands at 2 k-points): 42 s on 16 vCPUs (AMD EPYC).", "Our DFT code, HSE06 single point (6 atoms, 144 k-points): 31 s on 16 vCPUs (AMD EPYC).", "Our DFT code, r²SCAN DFPT Γ-point phonons, permittivity and Born charges with their ground state (6 atoms, 225 k-points, 225-point k-mesh for the density and further k-points of its own for the field's response): 28 s on 16 vCPUs (AMD EPYC).", "pydefect, finite-size charge corrections, 21 runs: 2 to 3 s each on 4 vCPUs (AMD EPYC), summing to 50 s.", "Its runs, timed or not, include those on the perfect crystal, and the semilocal search for the defect's structures."]}}